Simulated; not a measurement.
{"formula": "CaPt4Ga6", "space_group": "P-6m2", "property": "plasma frequency and Fermi velocity", "method": {"name": "r²SCAN", "program": "The DFT code and BoltzTraP2 26.3.1", "known_error": "In our tests on 28 metals, its plasma frequencies missed the measured ones by 13% in the median and were mostly too high, most of all in the magnets Fe and FeSn, at 1.7 and 2.6 times the measured."}, "notes": ["BoltzTraP2 interpolated the bands from 252 irreducible k-points. The sums over the Fermi surface are at 300 K, without spin–orbit coupling. The plasma frequency is Drude's, unscreened. All electrons are taken to have one mean free path λ, which isn't calculated. Correlations that make electrons heavier are left out."], "structure": {"cell": {"a": 7.405, "c": 3.94}, "sites": [["Ca", "1a", 0, 0, 0], ["Pt", "1c", "1/3", "2/3", 0], ["Pt", "3k", 0.7971, 0.2029, 0.5], ["Ga", "3j", 0.5314, 0.4686, 0], ["Ga", "3k", 0.1932, 0.8068, 0.5]], "relaxed_in": "r²SCAN", "starting_structure": "a calculated one from the Alexandria database"}, "values": {"plasma_frequency_eV": 4.99, "rms_fermi_velocity_1e5_m_per_s": 6.63, "resistivity_times_mean_free_path_1e-16_ohm_m2": 14.6, "lowest_plasma_frequency_eV": 3.98, "highest_plasma_frequency_eV": 6.56, "resistivity_times_mean_free_path_along_best_axis_1e-16_ohm_m2": 9.57, "resistivity_times_mean_free_path_along_worst_axis_1e-16_ohm_m2": 19.8}, "ground_state": {"method": "r²SCAN", "program": "dft", "energy_above_hull_meV_per_atom": 14, "magnetic_order": "none"}, "notes_on_the_results": {"notes": ["The plasma frequency is 3.98 eV in the ab plane and 6.56 along c, with a root mean square of 4.99. On their own k-mesh, these sums have 0.37 states per eV and atom at the Fermi level.", "The resistivity times λ is 19.8 × 10⁻¹⁶ Ω m² in the ab plane and 9.57 along c, with a harmonic mean of 14.6."]}, "run_times": {"this_property": ["r²SCAN single point with band energies (11 atoms, 270 k-points, bands at 56 k-points): 31 s on 4 vCPUs (AMD EPYC).", "r²SCAN single point with band energies, 4 runs (11 atoms, 270 k-points): from 14 s (bands at 108 k-points) to 36 s (bands at 320 k-points) on 16 vCPUs (AMD EPYC), summing to 1.7 min.", "BoltzTraP2, band interpolation and Boltzmann transport, 3 runs (11 atoms, 6 bands): from 7 s (108 irreducible k-points) to 10 s (252 irreducible k-points) on 4 vCPUs (AMD EPYC), summing to 25 s.", "Together these used 31 vCPU-minutes."]}}